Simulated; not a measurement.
{"formula": "Ag2Zr(SeO3)2F2", "space_group": "Cmce", "property": "point defect", "of": {"defect": "S on F's site", "site": ["F", "8f", 0, 0.0933, 0.1215]}, "method": {"name": "r²SCAN supercell at one k-point, searched from several starting structures in PBEsol, corrected for its size, and set against HSE06's band edges", "program": "VASP 6.6.1, with our DFT code for the band edges and the permittivity, and pydefect 0.10.1 for the correction", "known_error": "Twenty-four acceptors' levels were 0.26 eV from measured ones on average, and mostly too deep; formation energies were 0.5 eV off for Schottky and Frenkel pairs, nearly all in halides, and a like calculation of neutral oxygen vacancies was 0.8 eV off."}, "notes": ["The remaining notes are on the crystal's structure and ground state.", "r²SCAN puts Cu's and Ag's filled d levels too high, so such a compound's gap is typically 0.8 to 1.5 eV too narrow, and can close."], "caution": "Some of these results are doubtful; see the notes after them.", "structure": {"cell": {"a": 7.404, "b": 31.432, "c": 6.29}, "sites": [["Ag", "8d", 0.2204, 0, 0], ["Ag", "8e", 0.25, 0.2328, 0.25], ["Zr", "8e", 0.25, 0.1193, 0.25], ["Se", "8f", 0, 0.0756, 0.6623], ["Se", "8f", 0, 0.182, 0.8721], ["O", "8f", 0, 0.0243, 0.7364], ["O", "8f", 0, 0.2353, 0.9161], ["O", "16g", 0.183, 0.0741, 0.491], ["O", "16g", 0.1823, 0.1685, 0.0259], ["F", "8f", 0, 0.0933, 0.1215], ["F", "8f", 0, 0.1453, 0.3869]], "relaxed_in": "r²SCAN", "starting_structure": "a measured one from the Crystallography Open Database"}, "values": {"host_band_gap_eV": 3.75, "stable_charges": [1, -1], "further_charges_may_be_stable": true, "transition_levels": [{"charges": "+1/-1", "above_valence_band_eV": 1.61, "below_conduction_band_eV": 2.15}], "formation_energy_with_fermi_level_at_valence_band_top_eV": {"+1": 3.72, "0": 5.36, "-1": 6.94}, "formation_energy_with_fermi_level_in_mid_gap_eV": 5.06, "growth_for_these_energies": {"chemical_potentials_from_elements_at_0_K_eV": {"S": -2.45, "F": -2.64}, "in_equilibrium_with": ["solid ZrF₄ from the Materials Project", "solid Zr(SeO₃)₂ (structure by analogy)", "solid AgSe₂ (structure by analogy)", "solid Ag₂Se from the Materials Project", "solid Ag₃SO₄ from our own calculations"]}, "capture_of_a_carrier": {"charge_before": 0, "captures": "electron", "zero_phonon_line_eV": 2.18, "relaxation_energy_eV": 0.65, "mean_phonon_energy_meV": 48, "huang_rhys_factor": 13.4, "classical_barrier_to_nonradiative_capture_eV": 0.91, "emission_peak_if_radiative_eV": 1.53, "emission_width_at_300_K_eV": 0.49}}, "ground_state": {"method": "r²SCAN", "program": "our DFT code", "energy_above_hull_meV_per_atom": 0, "magnetic_order": "none"}, "notes_on_the_results": {"notes": ["Charges from +1 to −1 were calculated, in a supercell of 104 atoms whose images lie 9.7 Å apart. There, at one mean-value k-point, away from Γ, VASP relaxed ten defect structures with PBEsol, and then, with r²SCAN, the best at each charge that the defect held. A relaxation stops, often at its first step in the second functional, once it is predicted to gain under 4 meV more in the first or 8 meV in the second, and that gain is counted. One that runs out of steps may have up to 50 meV left. The size correction (after Kumagai and Oba) uses a static permittivity of 8.8 to 10.7 by axis. Of two sites it is on the one that is lowest at a charge of −1, by 0.10 eV in PBEsol. Its other charges were started only there, and on another site its levels may differ.", "Aligned by the mean electrostatic potential, HSE06's valence-band top lies 0.83 eV below r²SCAN's, and its conduction-band bottom 0.44 eV above r²SCAN's, whose gap is 2.48 eV with the supercell's settings. Unless it is said below, a deep level stays put while those edges move, so its depth changes by that edge's shift.", "The level (+1/−1) takes more than one electron at once, but there the charge 0 lies 0.03 eV higher, so near that a negative U isn't shown.", "At a charge of −1, it has 2 Zr at 2.62 Å, 4 Ag at 2.63 to 2.96 Å, 5 O at 2.75 to 3.02 Å and 1 F at 2.90 Å, where F had 2 Zr at 2.18 Å, 1 F at 2.34 Å and 4 O at 2.52 to 2.76 Å, and lies 1.1 Å off the site. At a charge of +1, it has 2 O at 1.69 to 2.58 Å, where F had 2 Zr at 2.18 Å, 1 F at 2.34 Å and 2 O at 2.52 Å (of which 2 Zr are now 2.68 to 2.77 Å away, 1 O is now 2.84 Å away and 1 F is now 2.79 Å away), and lies 1.1 Å off the site, and one O atom has moved 0.8 Å towards the defect's site.", "By these energies the crystal can't form from F₂ and O₂ at 1000 K and 1 bar (−1.09 eV for F and −1.10 eV for O), so the growth that needs the least of those gases is taken, whether or not it is the best.", "At a charge of 0 the defect can capture an electron from the conduction-band bottom, which frees 2.18 eV. The atoms then move, by 3.4 amu^½ Å in mass-weighted distance, and give 0.65 eV to phonons, so the emission peaks at 1.53 eV. Of that relaxation, 0.24 eV is the correction for the cell's size, mostly for the ions' polarisation beyond it. The motion and its forces are only those within the cell. By the forces that set off that motion, the phonons' mean energy is 48 meV, and so the Huang–Rhys factor is 13. That makes the band 0.42 eV wide at half its height in the cold, and 0.49 eV at 300 K. The two states' parabolas cross 0.91 eV up, which is the classical barrier to capture without light. Any error in HSE06's gap passes into these energies. This capture is at the level (0/−1), 1.58 eV above the valence-band top and 2.18 eV below the conduction-band bottom. That isn't among the levels above, since the state at a charge of 0 misses being stable by 0.03 eV where it comes nearest. In that state, with one unpaired electron and 51% of the atoms' spin on one S, it has 4 Ag at 2.60 to 2.93 Å, 2 Zr at 2.76 Å, 6 O at 2.76 to 3.15 Å and 1 F at 2.94 Å, where F had 2 Zr at 2.18 Å, 1 F at 2.34 Å and 5 O at 2.52 to 3.25 Å, and lies 1.2 Å off the site. Stiff modes rule the phonons' mean energy, so the Huang–Rhys factor is a lower bound. The electron is taken from its band's edge, though by this method it first traps itself in this crystal, by perhaps 0.20 eV, which would lower the zero-phonon line by as much. In our tests in GaN, this method's emission peaks were 0.15 to 0.9 eV too low.", "Only the nearest neighbours are listed, so longer bonds may be left out. HSE06 often makes so wide a gap too narrow, by a few tenths of an eV or, in the widest, by over 2 eV, so levels may lie further from one edge or both than is given, and one just inside the true gap may be missed. The edges' error also passes into the formation energies of charged states, and of those with a shallow or localised carrier."]}, "run_times": {"this_property": ["Our DFT code, r²SCAN single point (52 atoms, 12 k-points): 22 s on 4 vCPUs (AMD EPYC).", "Our DFT code, HSE06 single point (52 atoms, 12 k-points): 2.9 min on 32 vCPUs (AMD EPYC).", "Our DFT code, r²SCAN single point with band energies (52 atoms, 32 k-points, bands at 4 k-points): 14 s on 16 vCPUs (AMD EPYC).", "Our DFT code, r²SCAN DFPT Γ-point phonons, permittivity and Born charges with their ground state (52 atoms, 32 k-points, further k-points of its own for the field's response): 7.3 min on 16 vCPUs (AMD EPYC).", "pydefect, finite-size charge corrections, 11 runs: 2 to 3 s each on 4 vCPUs, summing to 27 s.", "Its runs, timed or not, include those on the perfect crystal, and any on an element, but not those behind its hull of competing phases."]}}